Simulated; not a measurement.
{"formula": "Tm6Ni2Ga", "space_group": "Immm", "property": "surface energy and work function", "of": {"face": "(0 1 1)", "terminations": ["Ga, with Tm at 0.45 Å beneath it as cut", "Tm, with Ni at 0.57 Å and 2 Tm at 0.71 Å beneath it as cut"]}, "method": {"name": "r²SCAN on a slab", "program": "our DFT code", "known_error": "In our r²SCAN tests, work functions were 0.2 eV too low on average and up to 0.7 (37 faces of 16 crystals), and five elements' mean surface energies within 21% of measurement; compounds' are untested."}, "notes": ["The slab has no spin, so any moment that Ni would take up at the face is left out.", "The surface stress is rough: in our test on one face of a metal, it went from 0.8 to 1.9 N/m with the mesh and the thickness.", "The cut breaks 22.8 Tm–Tm (3.34 to 3.53 Å), 9.8 Tm–Ga (3.16 to 3.59 Å), 9.8 Tm–Ni (2.82 to 3.16 Å) and 1.6 Ni–Ni (2.83 Å) bonds per nm², for the two new faces together.", "The slab's two sides differ, so its energy and stress are their means, and any pair of numbers is in the order of the terminations.", "The slab is bare and stoichiometric. A learned potential (PET-OMat) chose its cut and starting positions, from which r²SCAN relaxed it, with its middle held. A reconstruction may have been missed, and no other thickness was tried.", "The remaining notes are on the crystal's structure and ground state.", "Tm is calculated as trivalent, with its 4f electrons held in the core, so their moment and levels are left out. Its PAW file is pslibrary's, regenerated with an added f projector that was set by agreement with VASP."], "values": {"mean_surface_energy_J_per_m2": 1.3, "work_function_eV": [3.47, 3.09], "mean_tensile_surface_stress_averaged_over_directions_N_per_m": 0.9, "outer_atoms_move_out_from_slab_middle_A": [{"Ga": -0.51}, {"Tm": -0.06}]}, "structure": {"cell": {"a": 9.12, "b": 9.38, "c": 9.688}, "sites": [["Tm", "8l", 0, 0.3026, 0.2354], ["Tm", "8m", 0.1943, 0, 0.1726], ["Tm", "8n", 0.2837, 0.3202, 0], ["Ni", "4g", 0, 0.151, 0], ["Ni", "4i", 0, 0, 0.3778], ["Ga", "2b", 0, 0.5, 0.5], ["Ga", "2d", 0.5, 0, 0.5]], "relaxed_in": "r²SCAN", "starting_structure": "a calculated one from the Materials Project", "slab": {"atoms": 36, "thickness_A": 13.5, "surface_cell": {"a": 8.14, "b": 8.14, "gamma": 111.9}}}, "ground_state": {"method": "r²SCAN", "program": "our DFT code", "energy_above_hull_meV_per_atom": 0, "magnetic_order_without_4f_moments": "none"}, "notes_on_the_results": {"notes": ["Another cut of this face gives 1.29 J/m²."]}, "run_times": {"this_property": ["The learned potential PET-OMat, first guess at the structure, which DFT may not use (18 atoms): 11 s on 4 vCPUs (AMD EPYC).", "The learned potential PET-OMat, screening and relaxations of candidate slabs, 3 runs (at most 112 atoms): from 82 s (1 face) to 5.3 min (13 faces) on 16 vCPUs (AMD EPYC), summing to 8.1 min.", "Our DFT code, r²SCAN relaxation in a fixed cell, 5 runs (cell with vacuum): from 70 s (54 atoms, 16 k-points, 6 steps) to 10 min (72 atoms, 15 k-points, 6 steps) on 16 vCPUs, summing to 18 min.", "Our DFT code, r²SCAN single point, 10 runs: from 71 s (54 atoms, 36 k-points, cell with vacuum) to 8.7 min (72 atoms, 28 k-points, cell with vacuum) on 16 vCPUs, summing to 40 min.", "Together these used 18 vCPU-hours.", "These runs were for 5 cuts of its faces together."]}}